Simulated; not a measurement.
{"formula": "K2MoOCl5", "space_group": "I4mm", "property": "band gap", "method": {"name": "HSE06, without phonons or spin–orbit coupling", "program": "dft", "known_error": "In our one test on a magnet of a 4d or 5d metal HSE06's gap was about 2 eV wider than the measured one, and in 44 magnetic insulators of 3d metals it missed by 0.7 eV on average."}, "notes": ["Whether the gap is direct is judged in the zone of the magnetic cell, which is twice as large as the crystal's primitive cell and folds its bands.", "Excitations within a partly filled d shell can absorb light far below this gap.", "An atomic sphere holds only a third to three quarters of a 4d or 5d ion's spin.", "The remaining notes are on the crystal's structure and ground state.", "r²SCAN+U+rVV10 can choose the wrong magnetic order, or give one to a crystal that really has none.", "A U can give moments to a compound with one d electron that really has none, as it does the metal SrVO₃, and VO₂, whose ions really pair."], "caution": "The crystal's structure or ground state is in some doubt; see the notes after the results.", "structure": {"cell": {"a": 6.956, "c": 9.193}, "sites": [["K", "4b", 0, 0.5, 0], ["Mo", "2a", 0, 0, 0.2275], ["O", "2a", 0, 0, 0.0444], ["Cl", "2a", 0, 0, 0.5002], ["Cl", "8c", 0.2438, 0.2438, 0.2523]], "relaxed_in": "r²SCAN+U+rVV10 (U = 2.7 eV on Mo)", "starting_structure": "a calculated one from the Alexandria database"}, "values": {"band_gap_eV": 2.99, "gap_type": "indirect", "least_direct_gap_eV": 3.04, "sizes_of_the_largest_moments_within_atomic_spheres_μB": {"Mo": 0.4}}, "ground_state": {"method": "r²SCAN+U+rVV10", "program": "dft", "energy_above_hull_meV_per_atom": 22, "band_gap_eV": 2.5, "magnetic_order": "antiferromagnetic"}, "notes_on_the_results": {"notes": ["The remaining notes are on the crystal's structure and ground state.", "The crystal lies 22 meV per atom above another structure of this formula, a measured one (COD 1542178) in space group Pnma.", "The gap in r²SCAN+U+rVV10 may be too narrow, but a U on Mo or W can also open a gap in a crystal that is really a metal."]}, "run_times": {"this_property": ["HSE06 single point with band energies (18 atoms, 3×3×3 k-mesh, bands at 5 k-points, spin-polarised): 58 s on 16 vCPUs (Intel Xeon).", "HSE06 single point with band energies (18 atoms, 3×3×3 k-mesh, bands at 5 k-points, spin-polarised): 64 s on 32 vCPUs (Intel Xeon).", "PBEsol+U single point, 2 runs (18 atoms, 8 k-points, spin-polarised): 9 to 15 s each on 4 vCPUs (Intel Xeon).", "PBEsol+U search for the lowest filling of the orbitals (18 atoms, 8 k-points, spin-polarised, light settings): 31 s on 4 vCPUs (Intel Xeon).", "Together these used 53 vCPU-minutes."]}}